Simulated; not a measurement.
{"formula": "Ni3Al", "space_group": "Pm-3m", "property": "relaxed structure and ground state", "method": {"name": "LDA", "program": "dft", "in_general": "The crystal is relaxed with density functional theory in a plane-wave PAW code, using LDA, the local density approximation, with spin. DFT starts from a learned potential's guess (PET-MAD or PET-OMat) where that lies near the starting structure, and from the starting structure too where the guess goes far. A few collinear magnetic orders are tried wherever a moment survives, and the relaxation keeps the starting symmetry unless such an order lowers it. All this is at 0 K, for perfectly ordered crystals, without zero-point energy, spin–orbit coupling, a Hubbard U or long-range dispersion forces.", "caveats": ["Its PAW files were made for PBE, and in tests two programs' LDA formation energies typically differed by 0.01 eV per atom, and by 0.02 in oxides."]}, "caution": "Some of these results are doubtful; see the notes after them.", "structure": {"cell": {"a": 3.48}, "sites": [["Ni", "3c", 0, 0.5, 0.5], ["Al", "1a", 0, 0, 0]], "relaxed_in": "LDA", "starting_structure": "a calculated one from the Materials Project", "before_relaxation": {"space_group": "Pm-3m", "cell": {"a": 3.523}, "sites": [["Ni", "3c", 0, 0.5, 0.5], ["Al", "1a", 0, 0, 0]]}}, "values": {"volume_Å3_per_atom": 10.54, "density_g_per_cm3": 8.0, "formation_energy_eV_per_atom": -0.47, "band_gap_eV": 0.0, "magnetic_order": "ferromagnetic", "net_spin_moment_μB_per_formula_unit": 0.49, "largest_atomic_spin_moment_μB": 0.18}, "notes_on_the_results": {"notes": ["Relaxed Ni₃Al: space group Pm-3m, 4 atoms in the primitive cell, 10.54 Å³ per atom, 8.00 g/cm³", "Neighbours: Ni has 8 Ni at 2.46 Å and 4 Al at 2.46 Å [cuboctahedron]. Al has 12 Ni at 2.46 Å [cuboctahedron]. The shortest Al–Al distance is 3.48 Å.", "Formation energy: −0.470 eV per atom, from ferromagnetic fcc Ni (space group Fm-3m) and fcc Al (space group Fm-3m).", "Magnetism: undecided, since the lowest states are too close to rank with confidence. One has no moments, and the results here are for another, which is ferromagnetic, with a net moment of 0.49 μB per formula unit (μ₀M = 0.135 T). The moments within atomic spheres, whose radii are about 0.4 of each atom's shortest bond and so grow with it, are Ni 0.18 μB. DFT often gives a metal weak moments that the real one lacks, so these may not be real.", "This is the lowest state found from seven collinear starts. On the structure relaxed from parallel spins, rougher runs with fewer k-points give the states these energies in meV per Ni: parallel (0.1 μB on Ni), 0; no moments, +1.7. With each relaxed and with the full k-points, the best other state lies 1.1 meV per Ni higher.", "Band gap (LDA): none, so it is a metal. The density of states at the Fermi level, averaged over about 0.1 eV, is 1.10 per eV per atom. Its spin polarisation is 28%, in favour of the minority spin."]}, "run_times": {"this_calculation": ["LDA single point, 9 runs: from 1 s (4 atoms, 256 k-points, spin-polarised) to 16 s (8 atoms, 432 k-points, spin-polarised, light settings) on 4 vCPUs, summing to 62 s.", "LDA relaxation, 3 runs (4 atoms, 4 steps): from 20 s (864 k-points, spin-polarised) to 62 s (5,324 k-points, spin-polarised) on 4 vCPUs (Intel Xeon), summing to 1.8 min.", "LDA single point with band energies (4 atoms, 5,324 k-points, bands at 190 k-points, spin-polarised): 12 s on 4 vCPUs (AMD EPYC).", "Together these used 12 vCPU-minutes."]}}